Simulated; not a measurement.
{"formula": "AgV3O8", "space_group": "P-3m1", "property": "effective masses", "method": {"name": "r²SCAN without spin–orbit coupling or phonons, as the bare bands' conductivity masses, averaged over each edge's carriers at 300 K", "program": "The DFT code and BoltzTraP2 26.3.1"}, "notes": ["A carrier's mass is the harmonic mean over directions.", "The distance to the next band is the least at one k-point, among the states within 0.1 eV of the edge.", "The remaining notes are on the crystal's structure and ground state.", "r²SCAN puts Cu's and Ag's filled d levels too high, so such a compound's gap is typically 0.8 to 1.5 eV too narrow, and can close."], "caution": "Some of these results are doubtful; see the notes after them.", "values": {"electron_mass_mₑ": 1.5, "electron_masses_by_direction_mₑ": {"in the ab plane": 1.2, "along c": 3.4}, "electron_density_of_states_mass_mₑ": 2.4, "effective_density_of_conduction_states_at_300_K_per_cm3": 9.5e+19, "conduction_bottom_at": "Γ", "distance_to_the_next_conduction_band_eV": 0.0, "hole_mass_mₑ": 9.6, "hole_masses_by_direction_mₑ": {"in the ab plane": 9.3, "along c": 10}, "hole_density_of_states_mass_mₑ": 17, "effective_density_of_valence_states_at_300_K_per_cm3": 1.8e+21, "valence_top_at": "M", "distance_to_the_next_valence_band_eV": 0.0}, "structure": {"cell": {"a": 5.457, "c": 6.312}, "sites": [["Ag", "1a", 0, 0, 0], ["V", "1b", 0, 0, 0.5], ["V", "2d", "1/3", "2/3", 0.2367], ["O", "2d", "1/3", "2/3", 0.9819], ["O", "6i", 0.1581, 0.8419, 0.326]], "relaxed_in": "r²SCAN", "starting_structure": "a calculated one from the Alexandria database"}, "ground_state": {"method": "r²SCAN", "program": "dft", "energy_above_hull_meV_per_atom": 102, "magnetic_order": "none"}, "notes_on_the_results": {"notes": ["Two bands meet at the conduction bottom, to within 5 meV.", "The gap of these bands, 1.00 eV, is well under HSE06's with spin–orbit coupling, 1.89, so their edges may be other states than the real ones, or have other shapes.", "The remaining notes are on the crystal's structure and ground state.", "The crystal lies 102 meV per atom above another structure of this formula, one from Alexandria in space group P2_1/m."], "on_the_method": {"known_error": "We have no test on bands as narrow as its holes', whose masses depend strongly on the functional, and whose real carriers often hop as small polarons."}}, "run_times": {"this_property": ["r²SCAN single point with band energies, 2 runs (12 atoms, 72 k-points): 10 s (bands at 91 k-points) and 19 s (bands at 55 k-points) on 4 vCPUs.", "r²SCAN single point with band energies, 3 runs (12 atoms, 72 k-points): from 7 s (bands at 230 k-points) to 10 s (bands at 320 k-points) on 16 vCPUs (AMD EPYC), summing to 25 s.", "BoltzTraP2, band interpolation and Boltzmann transport (12 atoms, 6 bands, 336 irreducible k-points): 10 s on 4 vCPUs (AMD EPYC).", "Together these used 9.3 vCPU-minutes."]}}